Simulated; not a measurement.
{"formula": "TiCoRhSi", "space_group": "F-43m", "property": "Bader charges", "method": {"name": "r²SCAN, with Bader's analysis of the density", "program": "our DFT code", "known_error": "In our tests on over 100 crystals, our DFT code's and VASP's mean charges of an element differed by 0.01 e in the median, and by about 0.3 e at most, in perchlorates, where our DFT code's match a calculation with all the electrons."}, "notes": ["A Bader charge is not an oxidation state: in a salt it's usually smaller, and in an alloy it also counts how the atoms share the space.", "Our own script averages the atoms' charges, and gives any maximum of the density on a bond between two like atoms of a non-metal or metalloid to those atoms.", "Electrons between the atoms, as in an electride, count as an atom's unless the density has a maximum there.", "The remaining notes are on the crystal's structure and ground state.", "r²SCAN puts the magnetic metals Cr, Fe and Co too low in energy beside many of their compounds, so one that has been made can seem unstable, most of all where that element is among its competing phases.", "r²SCAN can give a metal moments that are too large, or that the real one lacks, and can choose the wrong order."], "caution": "The crystal's structure or ground state is in some doubt; see the notes after the results.", "values": {"mean_charges_e": {"Ti": 1.44, "Co": -0.19, "Rh": -1.23, "Si": -0.02}, "mean_basin_volumes_Å3": {"Ti": 8.8, "Co": 12.0, "Rh": 17.4, "Si": 13.2}}, "structure": {"cell": {"a": 5.906}, "sites": [["Ti", "4a", 0, 0, 0], ["Co", "4c", 0.25, 0.25, 0.25], ["Rh", "4d", 0.75, 0.75, 0.75], ["Si", "4b", 0.5, 0.5, 0.5]], "relaxed_in": "r²SCAN", "starting_structure": "a calculated one from the Alexandria database"}, "ground_state": {"method": "r²SCAN", "program": "our DFT code", "energy_above_hull_meV_per_atom": 40, "magnetic_order": "ferromagnetic"}, "notes_on_the_results": {"notes": ["The remaining notes are on the crystal's structure and ground state.", "The crystal's relaxation moved far from the starting structure.", "The crystal's relaxation began in space group I-4m2 with 4 atoms in the primitive cell, and ended within 0.03 Å of the higher symmetry of space group F-43m."]}, "run_times": {"this_property": ["Our DFT code, r²SCAN single point with Bader charges (4 atoms, 16×16×16 k-mesh, spin-polarised): 46 s on 4 vCPUs (Intel Xeon)."]}}